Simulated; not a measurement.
{"formula": "KAuSe", "space_group": "Cmcm", "property": "band gap under pressure", "method": {"name": "r²SCAN+rVV10, from cells of slightly less and more volume with the shape and atoms relaxed, at 0 K", "program": "dft", "known_error": "In our tests of r²SCAN on nine mostly stiff crystals without moments, the gap's dE/d ln V was on average 1.0 eV from the measured one and its dE/dP 7 meV per GPa, though a soft crystal's error per GPa can be many times that."}, "notes": ["The slopes leave out spin–orbit coupling, which can change them.", "The remaining notes are on the crystal's structure and ground state.", "The gap in r²SCAN+rVV10 is typically 20 to 30% too narrow, by our tests.", "With spin–orbit coupling a gap in r²SCAN+rVV10 is usually too narrow, so it needn't be nearer the real one than the gap without."], "caution": "Some of these results are doubtful; see the notes after them.", "values": {"gap_slope_with_pressure_meV_per_GPa": -0.8, "gap_slope_with_log_volume_eV": 0.01, "least_direct_gap_slope_with_log_volume_eV": -0.94, "hydrostatic_bulk_modulus_GPa": 19.1}, "structure": {"cell": {"a": 6.413, "b": 8.099, "c": 6.593}, "sites": [["K", "4c", 0, 0.3641, 0.25], ["Au", "4a", 0, 0, 0], ["Se", "4c", 0, 0.7785, 0.25]], "relaxed_in": "r²SCAN+rVV10", "starting_structure": "a measured one from the Crystallography Open Database"}, "ground_state": {"method": "r²SCAN+rVV10", "program": "dft", "energy_above_hull_meV_per_atom": 0, "band_gap_eV": 2.19, "band_gap_with_spin_orbit_eV": 2.07, "magnetic_order": "none"}, "notes_on_the_results": {"notes": ["With 2% less and more volume (steps of 0.02 in ln V), and the shape and atoms relaxed, the pressure changes by +0.40 and −0.36 GPa, which is a bulk modulus of 19.1 GPa. Each 1% of volume changes a by 0.35%, b by 0.11% and c by 0.54%.", "The r²SCAN+rVV10 gap changes by −1 meV when squeezed and by 0 meV when stretched, so dE/d ln V is 0.01 eV and dE/dP is −0.8 meV per GPa.", "The least direct gap changes by +18 meV when squeezed and by −20 meV when stretched, so its dE/d ln V is −0.94 eV and its dE/dP is 49.3 meV per GPa.", "A slope of under 1 eV in the volume is within the method's error, so even its sign is unsure."]}, "run_times": {"this_property": ["r²SCAN+rVV10 relaxation in a fixed cell, 6 runs (6 atoms, 216 k-points): from 5 s (1 step) to 11 s (4 steps) on 16 vCPUs (AMD EPYC), summing to 50 s.", "r²SCAN+rVV10 single point with band energies, 3 runs (6 atoms, 60 k-points): from 8 s (bands at 34 k-points) to 9 s (bands at 33 k-points) on 4 vCPUs (AMD EPYC), summing to 26 s.", "Together these used 15 vCPU-minutes."]}}